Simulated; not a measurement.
{"formula": "BiScO3", "space_group": "R3c", "property": "band gap under pressure", "method": {"name": "r²SCAN, from cells of slightly less and more volume with the shape and atoms relaxed, at 0 K", "program": "dft", "known_error": "In our tests of r²SCAN on nine mostly stiff crystals without moments, the gap's dE/d ln V was on average 1.0 eV from the measured one and its dE/dP 7 meV per GPa, though a soft crystal's error per GPa can be many times that."}, "notes": ["The slopes leave out spin–orbit coupling, which can change them.", "The remaining notes are on the crystal's structure and ground state.", "With spin–orbit coupling a gap in r²SCAN is usually too narrow, so it needn't be nearer the real one than the gap without."], "caution": "Some of these results are doubtful; see the notes after them.", "structure": {"cell": {"a": 5.756, "c": 14.423}, "sites": [["Bi", "6a", 0, 0, 0], ["Sc", "6a", 0, 0, 0.2148], ["O", "18b", 0.1013, 0.359, 0.2772]], "relaxed_in": "r²SCAN", "starting_structure": "a calculated one from the Materials Project"}, "values": {"gap_slope_with_pressure_meV_per_GPa": null, "gap_slope_with_log_volume_eV": null, "least_direct_gap_slope_with_log_volume_eV": 2.04, "hydrostatic_bulk_modulus_GPa": 80.5}, "ground_state": {"method": "r²SCAN", "program": "dft", "energy_above_hull_meV_per_atom": 27, "band_gap_eV": 3.6, "band_gap_with_spin_orbit_eV": 3.14, "magnetic_order": "none"}, "notes_on_the_results": {"notes": ["With 2% less and more volume (steps of 0.02 in ln V), and the shape and atoms relaxed, the pressure changes by +1.79 and −1.43 GPa, which is a bulk modulus of 80.5 GPa. Each 1% of volume changes a by 0.24% and c by 0.52%.", "The r²SCAN gap changes by −26 meV when squeezed and by +18 meV when stretched. Those make no single slope, as the top of the valence bands moves to another k-point when stretched. The squeezed side alone gives a dE/d ln V of 1.32 eV and the stretched side 0.88, and neither counts as a result.", "The least direct gap changes by −39 meV when squeezed and by +43 meV when stretched, so its dE/d ln V is 2.04 eV and its dE/dP is −25.4 meV per GPa.", "The remaining notes are on the crystal's structure and ground state.", "Without spin–orbit coupling, a wide gap in r²SCAN of an oxide of Bi is typically within about 10% of the measured edge of absorption."]}, "run_times": {"this_property": ["r²SCAN relaxation in a fixed cell, 5 runs (10 atoms, 7×7×7 k-mesh): from 8 s (2 steps) to 15 s (5 steps) on 16 vCPUs (AMD EPYC), summing to 56 s.", "r²SCAN single point with band energies, 3 runs (10 atoms, 4×4×4 k-mesh, bands at 38 k-points): 10 to 11 s each on 4 vCPUs (AMD EPYC), summing to 32 s.", "Together these used 17 vCPU-minutes."]}}